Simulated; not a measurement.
{"material": "amorphous SiO₂/largely crystalline HfO₂ with an oxide layer of 75% Y and 25% Ga", "family": "dipole layers between amorphous silica and largely crystalline hafnia", "design": {"dopant": "Ga", "codopant": "Y", "share": 75}, "added_cations_1e14_per_cm2": {"Ga": 1.81, "Y": 5.44}, "method": "Learned potentials made this structure. NEP89 quenched the two films, and PET-MAD relaxed them, and then, with every mass set to 25 u, melted the middle of the stack at 5000 K, held it at 3200 K for 4.5 ps, cooled it to 1400 K in 9 ps and then to 100 K, and relaxed it. r²SCAN at 500 eV (PAW, Γ point, dipole correction) then relaxed it for up to 12 steps, towards 0.12 eV/Å. Atoms tagged 0 stayed where the potentials put them, and those tagged 2 moved as one body. The undoped stacks' and crystalline oxides' values were calculated beforehand in the DFT code, with the same PAW files. A threshold shift is the vacuum step of a blank, which is the same stack with a layer of HfO₂, less this stack's.", "check_against_measurements": "This method missed its check: for six elements, differences between mean shifts were 0.32 V off, where 0.25 was allowed and predicting no change gives 0.44. That supports a large change's direction, and not its size. The other quantities are unchecked. No measured shift was compared for Ga. Measured with Y alone, in other stacks: −0.14 V for 0.1 nm of its oxide, and −0.22 V for 0.7 nm (Zheng et al., IEEE Transactions on Electron Devices, 2022).", "limits": "There is no silicon channel, gate metal or fixed charge, and the layer was put at the interface by hand. The potentials have no explicit long-range electrostatics. PET-MAD's energies favour large dipoles more than r²SCAN's do, so it probably exaggerates differences between layers. The slab's free faces can set its gap. The melt's height is fixed by an assumed volume for each oxide, which the added thickness mostly repeats.", "note": "This is one small glass. Its step scatters from glass to glass by 0.6 to 1.2 V, depending on the layer, so only the mean of many is a prediction. A state's shares are as the DFT code divides it among the atoms, and another division would give other shares.", "zero_of_the_shifts": "The blank only adds HfO₂ to HfO₂, which should shift nothing, yet its vacuum step lies 0.26 ± 0.05 V from that of the stack with no layer, for an unknown cause. So the zero of these shifts is unsure by about that much, and those from the blank were mostly more negative than the measured ones. This layer's mean shift is negative from the blank and positive from the stack with no layer, so the calculation doesn't show which way it moves a threshold.", "threshold_shift_of_all_cells_V": {"mean": -0.229, "standard_error": 0.067, "cells": 128, "mean_from_the_stack_with_no_layer": 0.036}, "r2SCAN": {"vacuum_step_hafnia_less_silica_eV": -1.977, "slab_gap_eV": 4.003, "highest_filled_state_shares": {"Si": 0.02, "O": 0.95, "Hf": 0.01, "Ga": 0.01, "Y": 0.02}, "lowest_empty_state_shares": {"Si": 0.0, "O": 0.47, "Hf": 0.33, "Ga": 0.0, "Y": 0.2}, "threshold_shift_V": 0.504, "largest_force_left_eV_per_angstrom": 0.095, "dopants": {"Ga": {"effective_coordination_number": 3.95, "oxygen_bond_angstrom": 1.845, "share_of_its_oxygens_on_Si": 0.5, "share_of_its_oxygens_on_Hf": 0.5}, "Y": {"effective_coordination_number": 4.85, "oxygen_bond_angstrom": 2.235, "share_of_its_oxygens_on_Si": 0.48, "share_of_its_oxygens_on_Hf": 0.56}}, "Si_O_Si_bridges": 42, "oxygens_on_one_Si": 13, "O_O_bonds": 0}, "structure_from_the_learned_potentials": {"cell_angstrom": [10.5, 10.5, 29.0], "elements": "Si Si O O O O O Si O O Si O O O Si O O O Si O O Si Si O O O O Si O O O O Si O Si O Si O Si O O O O O Si O Si Si Si O O Si Si O O O O O O Si O O O O O Si O Si Si O Si O O O O Hf O Hf Hf Hf O O O O O O Hf Hf Hf O O O Hf Hf Hf O O O O O Hf O O O O Hf Hf O O Hf O Hf O O O Hf Hf O O O Hf Hf O O Hf O Hf Hf O Hf O Hf O O O O O O O O O O O O Ga O Y O Y O Y O O Y Ga O O Y O O O O Y O", "tags": "00011101010000001100100100011011000111101101111110000000010110110001011022212212211211211212211211212222111122221212121212111122212211111111222211111111111111111111", "positions_angstrom": [[7.484, 8.54, 6.226], [7.099, 0.85, 6.215], [1.597, 6.34, 5.884], [8.812, 1.717, 10.923], [5.694, 4.189, 12.093], [10.336, 3.326, 11.948], [4.735, 9.194, 8.893], [3.334, 9.892, 14.292], [6.748, 2.186, 5.348], [1.965, 9.757, 15.125], [2.865, 2.581, 6.351], [6.34, 3.605, 7.459], [8.898, 7.745, 6.273], [1.711, 3.65, 5.914], [1.023, 4.974, 6.525], [5.766, 0.5, 7.114], [3.206, 4.564, 12.809], [5.184, 6.748, 11.452], [5.43, 6.338, 5.99], [4.28, 2.982, 5.711], [7.626, 5.877, 12.155], [6.027, 9.98, 8.365], [9.657, 0.68, 8.045], [8.437, 4.138, 14.232], [5.428, 6.012, 7.605], [2.886, 7.628, 7.841], [1.308, 4.886, 8.127], [4.192, 3.645, 11.902], [1.196, 6.211, 10.489], [9.919, 5.189, 6.334], [5.338, 10.344, 11.97], [0.17, 8.411, 11.484], [6.574, 5.019, 8.242], [10.076, 2.051, 8.839], [5.82, 3.424, 5.918], [1.447, 2.691, 10.211], [6.692, 10.214, 12.847], [4.139, 2.159, 12.534], [1.542, 7.721, 11.15], [6.456, 7.503, 5.56], [3.498, 1.035, 10.284], [9.899, 4.47, 9.765], [7.07, 8.876, 7.774], [2.294, 7.156, 12.505], [6.239, 5.528, 11.358], [6.522, 5.048, 9.838], [8.404, 5.62, 13.559], [3.958, 0.708, 11.828], [8.203, 0.3, 10.331], [3.097, 2.569, 7.95], [2.08, 8.963, 5.755], [1.762, 10.338, 6.585], [2.645, 7.499, 6.236], [8.332, 1.097, 7.235], [2.472, 10.2, 8.029], [7.482, 9.965, 5.414], [10.321, 6.966, 8.284], [2.546, 8.583, 10.218], [4.007, 6.961, 5.547], [0.374, 5.649, 9.199], [2.925, 10.365, 12.755], [2.395, 1.121, 5.83], [9.263, 10.158, 9.263], [3.824, 3.608, 10.313], [0.201, 0.15, 6.914], [9.241, 6.435, 7.163], [7.943, 5.784, 7.854], [10.269, 2.883, 10.275], [3.154, 8.936, 8.762], [7.888, 9.856, 11.671], [2.911, 2.45, 9.588], [5.884, 4.93, 5.262], [5.584, 4.231, 21.722], [5.586, 7.732, 21.715], [8.111, 0.738, 21.916], [0.049, 7.652, 19.5], [8.108, 7.736, 21.913], [4.327, 0.731, 23.299], [8.14, 2.285, 18.431], [9.577, 4.234, 23.311], [2.857, 7.728, 21.906], [6.567, 8.801, 16.887], [4.337, 1.282, 18.524], [0.337, 0.744, 21.718], [1.784, 2.484, 20.119], [1.646, 6.002, 20.115], [4.329, 4.229, 23.304], [0.284, 4.429, 19.656], [2.981, 6.482, 18.385], [5.617, 2.483, 23.679], [9.726, 2.692, 19.625], [0.333, 4.232, 21.728], [9.577, 7.734, 23.3], [0.524, 3.24, 16.347], [7.31, 4.639, 16.111], [3.178, 2.477, 23.733], [3.343, 2.873, 16.438], [1.233, 1.656, 17.744], [0.369, 9.486, 23.662], [7.307, 1.01, 17.079], [1.746, 9.482, 22.195], [0.335, 7.73, 21.717], [2.861, 0.734, 21.908], [3.178, 9.479, 23.72], [1.399, 4.301, 17.971], [0.479, 0.923, 19.514], [5.841, 4.242, 19.597], [9.076, 3.63, 16.998], [8.428, 5.989, 23.732], [9.581, 0.735, 23.302], [5.588, 0.742, 21.72], [1.741, 2.482, 22.208], [5.017, 6.172, 14.254], [5.617, 9.482, 23.666], [6.91, 2.551, 20.071], [6.993, 5.984, 22.204], [2.933, 2.741, 18.356], [8.109, 4.235, 21.925], [6.709, 5.975, 19.948], [3.179, 5.984, 23.73], [6.562, 7.625, 18.71], [6.996, 9.486, 22.203], [1.342, 7.555, 18.084], [1.278, 9.594, 20.006], [8.374, 9.728, 17.183], [10.093, 0.069, 13.271], [4.326, 7.729, 23.294], [1.741, 5.979, 22.207], [8.43, 9.485, 23.731], [6.007, 7.628, 15.21], [0.368, 5.986, 23.678], [6.993, 2.485, 22.209], [9.574, 5.896, 19.49], [9.28, 0.44, 18.572], [6.577, 9.362, 19.847], [3.448, 6.12, 16.598], [6.65, 3.638, 17.846], [9.526, 9.386, 15.662], [4.479, 7.854, 18.858], [5.803, 3.672, 15.378], [8.429, 2.484, 23.738], [5.617, 5.983, 23.671], [0.369, 2.481, 23.681], [2.858, 4.23, 21.922], [0.352, 0.006, 14.938], [10.367, 1.764, 15.232], [3.671, 4.613, 15.131], [6.76, 0.32, 9.562], [9.317, 8.618, 13.068], [8.734, 8.221, 18.54], [1.023, 4.986, 12.754], [4.207, 8.48, 14.182], [4.4, 0.359, 14.991], [9.054, 2.022, 13.258], [4.093, 7.052, 12.885], [7.666, 6.424, 14.809], [3.963, 4.466, 19.022], [4.609, 10.07, 19.822], [7.132, 1.033, 13.618], [6.441, 6.274, 17.009], [1.295, 4.334, 14.898], [6.908, 8.857, 13.777], [5.32, 1.695, 16.251], [9.841, 6.323, 13.359]]}, "structure_after_r2SCAN": {"cell_angstrom": [10.5, 10.5, 29.0], "elements": "Si Si O O O O O Si O O Si O O O Si O O O Si O O Si Si O O O O Si O O O O Si O Si O Si O Si O O O O O Si O Si Si Si O O Si Si O O O O O O Si O O O O O Si O Si Si O Si O O O O Hf O Hf Hf Hf O O O O O O Hf Hf Hf O O O Hf Hf Hf O O O O O Hf O O O O Hf Hf O O Hf O Hf O O O Hf Hf O O O Hf Hf O O Hf O Hf Hf O Hf O Hf O O O O O O O O O O O O Ga O Y O Y O Y O O Y Ga O O Y O O O O Y O", "tags": "00011101010000001100100100011011000111101101111110000000010110110001011022212212211211211212211211212222111122221212121212111122212211111111222211111111111111111111", "positions_angstrom": [[7.484, 8.54, 6.226], [7.099, 0.85, 6.215], [1.597, 6.34, 5.884], [8.717, 1.786, 10.856], [5.7, 4.233, 12.078], [10.298, 3.31, 11.905], [4.735, 9.194, 8.893], [3.24, 9.899, 14.223], [6.748, 2.186, 5.348], [1.858, 9.723, 15.026], [2.865, 2.581, 6.351], [6.34, 3.605, 7.459], [8.898, 7.745, 6.273], [1.711, 3.65, 5.914], [1.023, 4.974, 6.525], [5.766, 0.5, 7.114], [3.179, 4.574, 12.673], [5.144, 6.768, 11.313], [5.43, 6.338, 5.99], [4.28, 2.982, 5.711], [7.609, 5.975, 12.046], [6.027, 9.98, 8.365], [9.657, 0.68, 8.045], [8.405, 4.212, 14.086], [5.428, 6.012, 7.605], [2.886, 7.628, 7.841], [1.308, 4.886, 8.127], [4.219, 3.651, 11.84], [1.21, 6.236, 10.447], [9.919, 5.189, 6.334], [5.265, 10.331, 11.912], [0.137, 8.429, 11.401], [6.574, 5.019, 8.242], [10.076, 2.051, 8.839], [5.82, 3.424, 5.918], [1.453, 2.797, 10.191], [6.63, 10.249, 12.771], [4.166, 2.17, 12.492], [1.518, 7.749, 11.11], [6.456, 7.503, 5.56], [3.429, 1.044, 10.26], [9.88, 4.505, 9.753], [7.07, 8.876, 7.774], [2.263, 7.187, 12.464], [6.216, 5.563, 11.299], [6.533, 4.993, 9.825], [8.399, 5.702, 13.433], [3.907, 0.727, 11.788], [8.163, 0.354, 10.29], [3.097, 2.569, 7.95], [2.08, 8.963, 5.755], [1.762, 10.338, 6.585], [2.645, 7.499, 6.236], [8.332, 1.097, 7.235], [2.472, 10.2, 8.029], [7.482, 9.965, 5.414], [10.321, 6.966, 8.284], [2.554, 8.607, 10.22], [4.007, 6.961, 5.547], [0.372, 5.66, 9.178], [2.842, 10.42, 12.704], [2.395, 1.121, 5.83], [9.241, 10.177, 9.268], [3.889, 3.591, 10.253], [0.201, 0.15, 6.914], [9.241, 6.435, 7.163], [7.943, 5.784, 7.854], [10.26, 2.916, 10.241], [3.154, 8.936, 8.762], [7.844, 9.916, 11.624], [2.904, 2.473, 9.568], [5.884, 4.93, 5.262], [5.452, 4.406, 21.444], [5.454, 7.906, 21.438], [7.98, 0.913, 21.639], [-0.059, 7.802, 19.22], [7.977, 7.911, 21.636], [4.195, 0.906, 23.022], [8.04, 2.433, 18.215], [9.445, 4.409, 23.034], [2.725, 7.903, 21.629], [6.472, 8.96, 16.694], [4.278, 1.477, 18.324], [0.205, 0.919, 21.44], [1.692, 2.654, 19.854], [1.528, 6.169, 19.837], [4.197, 4.404, 23.027], [0.18, 4.585, 19.376], [2.884, 6.67, 18.122], [5.485, 2.658, 23.402], [9.631, 2.84, 19.397], [0.201, 4.406, 21.451], [9.446, 7.909, 23.022], [0.423, 3.352, 16.132], [7.244, 4.753, 15.907], [3.046, 2.652, 23.456], [3.306, 2.984, 16.216], [1.177, 1.795, 17.496], [0.237, 9.661, 23.385], [7.23, 1.175, 16.845], [1.614, 9.657, 21.917], [0.203, 7.905, 21.44], [2.729, 0.909, 21.631], [3.047, 9.654, 23.443], [1.313, 4.439, 17.707], [0.388, 1.082, 19.246], [5.73, 4.418, 19.335], [8.997, 3.761, 16.799], [8.296, 6.164, 23.455], [9.449, 0.91, 23.025], [5.456, 0.916, 21.442], [1.61, 2.656, 21.93], [5.02, 6.23, 14.078], [5.485, 9.657, 23.389], [6.794, 2.725, 19.824], [6.862, 6.159, 21.927], [2.867, 2.905, 18.116], [7.977, 4.41, 21.648], [6.603, 6.138, 19.703], [3.047, 6.159, 23.453], [6.472, 7.8, 18.489], [6.864, 9.661, 21.926], [1.223, 7.709, 17.799], [1.177, 9.753, 19.734], [8.269, 9.891, 16.947], [10.063, 0.137, 13.11], [4.194, 7.904, 23.017], [1.609, 6.154, 21.93], [8.298, 9.66, 23.454], [5.936, 7.701, 15.076], [0.236, 6.161, 23.401], [6.861, 2.66, 21.932], [9.475, 6.046, 19.171], [9.195, 0.595, 18.325], [6.458, 9.548, 19.618], [3.368, 6.293, 16.352], [6.577, 3.806, 17.629], [9.434, 9.476, 15.465], [4.374, 8.035, 18.599], [5.754, 3.783, 15.169], [8.298, 2.659, 23.461], [5.485, 6.158, 23.394], [0.237, 2.656, 23.404], [2.726, 4.405, 21.644], [0.305, 0.081, 14.783], [10.279, 1.82, 15.09], [3.619, 4.724, 14.94], [6.722, 0.358, 9.542], [9.285, 8.674, 12.979], [8.614, 8.402, 18.327], [0.997, 4.997, 12.594], [4.14, 8.515, 14.071], [4.282, 0.355, 14.952], [8.954, 2.062, 13.16], [4.075, 7.124, 12.741], [7.652, 6.516, 14.668], [3.862, 4.659, 18.755], [4.478, 10.226, 19.562], [7.029, 1.069, 13.566], [6.357, 6.417, 16.821], [1.25, 4.4, 14.706], [6.866, 8.896, 13.676], [5.254, 1.808, 16.02], [9.844, 6.373, 13.234]]}, "run_times": ["melt and quench of 2 cells with the learned potential PET-MAD, 64 runs (164 atoms): 2,831 to 5,038 s each on 4 vCPUs (AMD EPYC, Intel Xeon).", "r²SCAN relaxation, 128 runs (164 atoms): 103 to 878 s each on 16 vCPUs (AMD EPYC, Intel Xeon).", "HSE06 single point, 4 runs (164 atoms): 434 to 702 s each on 16 vCPUs (AMD EPYC, Intel Xeon)."]}